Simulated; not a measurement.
{"material": "amorphous SiO₂/largely crystalline HfO₂ with an oxide layer of 75% Ti and 25% Eu", "family": "dipole layers between amorphous silica and largely crystalline hafnia", "design": {"dopant": "Eu", "codopant": "Ti", "share": 75}, "added_cations_1e14_per_cm2": {"Eu": 1.81, "Ti": 5.44}, "method": "Learned potentials made this structure. NEP89 quenched the two films, and PET-MAD relaxed them, and then, with every mass set to 25 u, melted the middle of the stack at 5000 K, held it at 3200 K for 4.5 ps, cooled it to 1400 K in 9 ps and then to 100 K, and relaxed it. r²SCAN in VASP at 420 eV (PAW, Γ point, dipole correction) then relaxed it for up to 12 steps, towards 0.12 eV/Å. Atoms tagged 0 stayed where the potentials put them, and those tagged 2 moved as one body. A threshold shift is the vacuum step of a blank, which is the same stack with a layer of HfO₂, less this stack's. The learned potential is poor for open 4f shells, so it melted Y in place of Eu, and only the DFT relaxation tells the two apart. There Eu is trivalent, with its 4f electrons held in the core, so their levels are left out of the gap. Our DFT code has no PAW file of Eu, Gd or Yb with 4f in the core, so VASP calculated these cells. The undoped ones are our DFT code's.", "check_against_measurements": "This method missed its check: for six elements, differences between mean shifts were 0.32 V off, where 0.25 was allowed and predicting no change gives 0.44. That supports a large change's direction, and not its size. The other quantities are unchecked. No measured shift was compared for Eu. Measured with Ti alone, in other stacks: about +0.25 V for 1 nm of its oxide (Maeng et al., Applied Physics Letters 96, 082905, 2010).", "limits": "There is no silicon channel, gate metal or fixed charge, and the layer was put at the interface by hand. The potentials have no explicit long-range electrostatics. PET-MAD's energies favour large dipoles more than r²SCAN's do, so it probably exaggerates differences between layers. The slab's free faces can set its gap. The melt's height is fixed by an assumed volume for each oxide, which the added thickness mostly repeats.", "note": "This is one small glass. Its step scatters from glass to glass by 0.6 to 1.2 V, depending on the layer, so only the mean of many is a prediction. A state's shares are of its weight inside VASP's PAW spheres, and another division would give other shares.", "zero_of_the_shifts": "The blank only adds HfO₂ to HfO₂, which should shift nothing, yet its vacuum step lies 0.26 ± 0.05 V from that of the stack with no layer, for an unknown cause. So the zero of these shifts is unsure by about that much, and those from the blank were mostly more negative than the measured ones. This layer's mean shift is negative from the blank and positive from the stack with no layer, so the calculation doesn't show which way it moves a threshold.", "threshold_shift_of_all_cells_V": {"mean": -0.197, "standard_error": 0.057, "cells": 125, "mean_from_the_stack_with_no_layer": 0.061}, "r2SCAN": {"vacuum_step_hafnia_less_silica_eV": -1.847, "slab_gap_eV": 3.287, "highest_filled_state_shares": {"Si": 0.0, "O": 0.95, "Hf": 0.05, "Ti": 0.0, "Eu": 0.0}, "lowest_empty_state_shares": {"Si": 0.0, "O": 0.1, "Hf": 0.05, "Ti": 0.84, "Eu": 0.01}, "threshold_shift_V": -0.085, "largest_force_left_eV_per_angstrom": 0.182, "dopants": {"Eu": {"effective_coordination_number": 6.1, "oxygen_bond_angstrom": 2.306, "share_of_its_oxygens_on_Si": 0.09, "share_of_its_oxygens_on_Hf": 0.64}, "Ti": {"effective_coordination_number": 4.18, "oxygen_bond_angstrom": 1.851, "share_of_its_oxygens_on_Si": 0.5, "share_of_its_oxygens_on_Hf": 0.23}}, "Si_O_Si_bridges": 41, "oxygens_on_one_Si": 14, "O_O_bonds": 0}, "structure_from_the_learned_potentials": {"cell_angstrom": [10.5, 10.5, 29.0], "elements": "Si O O O O Si Si O O O Si O Si O O Si Si O Si Si O O O O O O O Si O O Si O O O O O O O Si O Si Si O O Si O Si O O O O Si O O O O Si O O O Si O O Si O O Si O O Si Si Si O Hf Hf O O O O O O O O Hf O Hf O O O O O Hf O Hf O Hf O O O O O Hf Hf O O Hf Hf O O O O O Hf Hf O O O O Hf Hf O O O O Hf Hf O O O O Hf Hf O O Hf Hf O Hf Hf O O O Hf O O O O O O O O Ti Eu O Ti O O O O Ti O Ti O Eu Ti Ti O", "tags": "00000101101101110010101010110010110000110110010101101101111000011010010022122212111111222121212112212111221211122211112212211211122222211221221111111111111111111111111", "positions_angstrom": [[2.89, 8.423, 5.801], [7.888, 6.806, 6.149], [8.286, 2.009, 7.128], [9.665, 8.575, 5.653], [4.387, 8.602, 5.226], [6.767, 10.385, 13.842], [6.776, 9.222, 8.683], [4.29, 3.947, 9.174], [1.719, 1.621, 14.068], [8.072, 8.752, 7.819], [3.42, 8.415, 15.831], [10.144, 6.322, 10.469], [1.938, 3.24, 6.868], [7.049, 10.386, 9.755], [7.983, 9.328, 14.227], [9.232, 5.126, 9.856], [1.843, 8.073, 8.342], [3.144, 2.26, 6.388], [7.133, 5.391, 12.15], [1.388, 6.0, 6.343], [5.887, 2.091, 10.541], [4.971, 0.527, 5.636], [4.422, 8.462, 11.58], [1.742, 9.541, 5.444], [10.028, 3.698, 9.848], [8.966, 5.626, 8.338], [7.895, 4.98, 10.762], [9.606, 9.446, 14.707], [0.643, 9.047, 7.801], [0.4, 2.81, 6.564], [10.03, 2.073, 10.073], [2.182, 4.626, 6.105], [1.786, 8.046, 9.933], [10.325, 10.276, 13.508], [7.006, 9.18, 5.391], [5.868, 2.868, 6.08], [1.496, 6.551, 7.874], [10.315, 5.756, 6.045], [3.959, 9.311, 12.857], [6.143, 7.984, 9.615], [8.16, 8.385, 6.224], [7.128, 1.077, 10.866], [5.849, 4.417, 12.498], [10.125, 0.452, 6.173], [8.85, 5.644, 6.714], [3.046, 3.499, 11.251], [0.329, 9.528, 6.263], [6.394, 0.739, 15.182], [4.987, 1.571, 8.14], [8.538, 1.776, 10.604], [8.671, 7.545, 16.437], [9.874, 1.693, 7.145], [0.583, 1.56, 11.188], [7.1, 0.654, 12.439], [2.157, 7.042, 5.366], [8.17, 5.235, 13.382], [5.446, 7.361, 10.959], [2.06, 5.471, 10.163], [1.3, 7.129, 12.236], [5.635, 9.435, 7.556], [4.702, 1.822, 6.547], [6.578, 3.609, 8.442], [3.113, 8.473, 7.418], [1.194, 6.712, 10.688], [5.018, 8.541, 16.349], [1.97, 3.516, 8.453], [2.777, 4.087, 9.75], [10.328, 1.296, 8.63], [8.047, 4.34, 6.25], [5.4, 2.788, 9.158], [7.188, 3.207, 6.972], [5.518, 9.542, 5.942], [3.516, 2.155, 21.947], [0.015, 0.685, 23.34], [9.14, 9.373, 18.039], [7.011, 2.155, 21.951], [5.26, 4.642, 23.716], [5.266, 7.083, 23.767], [3.557, 0.03, 18.928], [5.267, 9.892, 23.713], [10.178, 3.241, 14.158], [8.772, 5.712, 19.667], [2.691, 6.951, 15.935], [2.042, 9.394, 18.48], [3.59, 7.909, 18.387], [0.107, 6.771, 19.737], [0.012, 4.683, 21.759], [0.01, 7.406, 21.954], [0.021, 9.934, 21.755], [8.544, 0.432, 19.261], [1.768, 9.889, 23.71], [6.718, 7.217, 16.385], [3.513, 4.683, 21.761], [3.509, 6.6, 19.863], [0.013, 2.157, 21.953], [7.108, 7.066, 19.707], [0.402, 0.004, 18.696], [3.514, 7.404, 21.957], [8.761, 4.642, 23.715], [1.589, 2.618, 20.099], [7.018, 7.402, 21.948], [5.092, 9.452, 18.4], [10.438, 6.62, 16.252], [9.46, 10.09, 16.215], [1.768, 1.831, 23.763], [3.516, 0.685, 23.338], [5.512, 4.335, 18.558], [8.76, 7.087, 23.774], [6.13, 0.746, 18.079], [7.251, 3.061, 18.092], [5.434, 2.988, 20.025], [3.52, 9.929, 21.756], [7.014, 5.936, 23.344], [8.762, 3.272, 22.242], [6.87, 5.845, 17.936], [1.782, 5.642, 19.945], [2.53, 9.532, 16.536], [8.715, 2.901, 20.146], [7.013, 0.687, 23.342], [8.763, 8.522, 22.239], [5.411, 5.864, 19.991], [1.761, 4.639, 23.715], [8.768, 9.895, 23.707], [5.454, 8.435, 20.122], [8.939, 4.303, 18.213], [1.763, 8.52, 22.239], [7.07, 8.507, 18.157], [9.093, 4.99, 16.243], [1.72, 8.174, 20.154], [5.261, 1.835, 23.769], [5.263, 3.274, 22.242], [5.267, 8.52, 22.24], [1.757, 7.081, 23.769], [7.014, 9.932, 21.758], [0.009, 5.935, 23.345], [7.053, 1.709, 19.697], [10.288, 2.844, 18.157], [1.764, 3.273, 22.239], [3.511, 5.934, 23.346], [0.241, 7.981, 17.981], [8.762, 1.835, 23.769], [7.015, 4.68, 21.76], [10.389, 1.624, 19.77], [5.046, 3.241, 16.754], [4.53, 6.016, 10.923], [7.538, 2.96, 15.434], [3.207, 3.791, 13.864], [2.074, 3.604, 16.259], [3.203, 8.581, 14.172], [5.343, 9.688, 13.572], [0.11, 8.109, 14.815], [1.205, 0.667, 12.696], [1.804, 3.933, 18.413], [3.434, 6.099, 13.461], [1.549, 3.36, 14.567], [5.825, 5.893, 15.39], [8.9, 8.205, 20.033], [2.81, 10.313, 12.355], [0.915, 5.57, 14.707], [6.388, 2.036, 16.477], [0.215, 5.486, 18.025], [1.902, 6.928, 13.904], [3.715, 5.098, 18.188], [3.898, 4.968, 15.6], [4.064, 4.73, 12.246], [8.721, 4.064, 14.656], [6.653, 6.944, 11.996]]}, "structure_after_r2SCAN": {"cell_angstrom": [10.5, 10.5, 29.0], "elements": "Si O O O O Si Si O O O Si O Si O O Si Si O Si Si O O O O O O O Si O O Si O O O O O O O Si O Si Si O O Si O Si O O O O Si O O O O Si O O O Si O O Si O O Si O O Si Si Si O Hf Hf O O O O O O O O Hf O Hf O O O O O Hf O Hf O Hf O O O O O Hf Hf O O Hf Hf O O O O O Hf Hf O O O O Hf Hf O O O O Hf Hf O O O O Hf Hf O O Hf Hf O Hf Hf O O O Hf O O O O O O O O Ti Eu O Ti O O O O Ti O Ti O Eu Ti Ti O", "tags": "00000101101101110010101010110010110000110110010101101101111000011010010022122212111111222121212112212111221211122211112212211211122222211221221111111111111111111111111", "positions_angstrom": [[2.89, 8.423, 5.801], [7.888, 6.806, 6.149], [8.286, 2.009, 7.128], [9.665, 8.575, 5.653], [4.387, 8.602, 5.226], [6.978, 10.506, 13.792], [6.776, 9.222, 8.683], [4.301, 3.907, 9.211], [1.986, 1.651, 14.019], [8.072, 8.752, 7.819], [3.771, 8.636, 15.714], [10.224, 6.353, 10.448], [1.938, 3.24, 6.868], [7.079, 10.39, 9.752], [8.143, 9.381, 14.309], [9.31, 5.159, 9.837], [1.843, 8.073, 8.342], [3.144, 2.26, 6.388], [7.296, 5.449, 12.158], [1.388, 6.0, 6.343], [5.938, 2.084, 10.554], [4.971, 0.527, 5.636], [4.589, 8.502, 11.529], [1.742, 9.541, 5.444], [10.133, 3.751, 9.822], [8.966, 5.626, 8.338], [7.99, 4.997, 10.758], [9.861, 9.572, 14.632], [0.643, 9.047, 7.801], [0.4, 2.81, 6.564], [10.098, 2.132, 10.031], [2.182, 4.626, 6.105], [1.836, 8.069, 9.932], [10.453, 10.404, 13.372], [7.006, 9.18, 5.391], [5.868, 2.868, 6.08], [1.496, 6.551, 7.874], [10.315, 5.756, 6.045], [4.163, 9.457, 12.732], [6.238, 7.956, 9.577], [8.16, 8.385, 6.224], [7.23, 1.107, 10.818], [6.029, 4.468, 12.534], [10.125, 0.452, 6.173], [8.85, 5.644, 6.714], [3.045, 3.495, 11.264], [0.329, 9.528, 6.263], [6.642, 0.956, 15.068], [4.987, 1.571, 8.14], [8.593, 1.87, 10.518], [9.13, 7.748, 16.429], [9.874, 1.693, 7.145], [0.685, 1.641, 11.127], [7.39, 0.692, 12.388], [2.157, 7.042, 5.366], [8.398, 5.352, 13.341], [5.588, 7.37, 10.931], [2.169, 5.502, 10.171], [1.408, 7.151, 12.223], [5.635, 9.435, 7.556], [4.702, 1.822, 6.547], [6.578, 3.609, 8.442], [3.113, 8.473, 7.418], [1.27, 6.727, 10.681], [5.379, 8.86, 16.175], [1.97, 3.516, 8.453], [2.781, 4.069, 9.751], [10.328, 1.296, 8.63], [8.047, 4.34, 6.25], [5.424, 2.766, 9.166], [7.188, 3.207, 6.972], [5.518, 9.542, 5.942], [4.013, 2.45, 21.753], [0.512, 0.979, 23.146], [9.603, 9.644, 17.944], [7.508, 2.449, 21.757], [5.757, 4.937, 23.522], [5.763, 7.378, 23.573], [4.004, 0.336, 18.668], [5.764, 10.186, 23.519], [10.619, 3.49, 13.917], [9.217, 6.023, 19.464], [3.074, 7.156, 15.849], [2.492, 9.668, 18.316], [4.056, 8.221, 18.219], [0.596, 7.038, 19.594], [0.509, 4.977, 21.565], [0.507, 7.701, 21.76], [0.517, 10.228, 21.561], [9.01, 0.745, 19.108], [2.265, 10.184, 23.516], [7.172, 7.629, 16.135], [4.01, 4.978, 21.567], [4.019, 6.907, 19.688], [0.51, 2.452, 21.759], [7.574, 7.382, 19.482], [0.847, 0.259, 18.544], [4.01, 7.698, 21.763], [9.258, 4.937, 23.521], [2.08, 2.824, 19.964], [7.515, 7.697, 21.754], [5.544, 9.744, 18.22], [10.877, 6.845, 16.198], [9.794, 10.316, 16.088], [2.264, 2.125, 23.569], [4.013, 0.979, 23.144], [6.029, 4.688, 18.388], [9.256, 7.381, 23.58], [6.594, 1.061, 17.952], [7.728, 3.385, 17.954], [5.936, 3.32, 19.857], [4.016, 10.223, 21.562], [7.511, 6.231, 23.15], [9.259, 3.567, 22.048], [7.241, 6.248, 17.733], [2.297, 5.959, 19.807], [2.834, 9.75, 16.361], [9.219, 3.202, 19.978], [7.509, 0.981, 23.148], [9.26, 8.817, 22.045], [5.914, 6.168, 19.85], [2.258, 4.933, 23.521], [9.264, 10.19, 23.513], [5.907, 8.727, 19.931], [9.462, 4.528, 18.093], [2.26, 8.814, 22.045], [7.503, 8.866, 17.959], [9.546, 5.194, 16.148], [2.2, 8.466, 19.988], [5.758, 2.13, 23.575], [5.759, 3.569, 22.048], [5.763, 8.815, 22.046], [2.254, 7.376, 23.575], [7.511, 10.227, 21.564], [0.506, 6.229, 23.151], [7.54, 2.044, 19.534], [10.781, 3.06, 18.01], [2.261, 3.567, 22.045], [4.007, 6.229, 23.152], [0.725, 8.236, 17.855], [9.258, 2.13, 23.575], [7.512, 4.975, 21.566], [10.864, 1.87, 19.614], [5.552, 3.54, 16.616], [4.712, 6.012, 10.833], [8.14, 3.015, 15.36], [3.579, 3.849, 13.764], [2.518, 3.698, 16.136], [3.476, 8.719, 14.057], [5.531, 9.896, 13.447], [0.414, 8.281, 14.708], [1.384, 0.773, 12.599], [2.347, 4.164, 18.284], [3.703, 6.193, 13.3], [1.936, 3.419, 14.47], [6.246, 6.286, 15.217], [9.368, 8.503, 19.844], [2.991, 10.421, 12.204], [1.316, 5.737, 14.705], [6.83, 2.256, 16.364], [0.696, 5.716, 17.934], [2.211, 7.071, 13.81], [4.232, 5.425, 18.028], [4.348, 5.182, 15.424], [4.237, 4.728, 12.128], [9.172, 4.256, 14.564], [6.788, 6.994, 11.987]]}, "run_times": ["melt and quench of 2 cells with the learned potential PET-MAD, 64 runs (167 atoms): 2,162 to 5,588 s each on 4 vCPUs (AMD EPYC, Intel Xeon).", "r²SCAN relaxation in VASP, 128 runs (167 atoms): 905 to 18,581 s each on 16 vCPUs (AMD EPYC, Intel Xeon).", "HSE06 single point in VASP, 4 runs (167 atoms): 1,545 to 2,309 s each on 16 vCPUs (AMD EPYC)."]}